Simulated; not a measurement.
{"step": "Ir(EtCp)(cod)* → Ir(cod)* + (EtCp)*", "abbreviations": {"EtCp": "ethylcyclopentadienyl, C7H9", "cod": "1,5-cyclooctadiene, C8H12"}, "face": "Ir(111)", "about": "Part of a network of reactions for the thermal atomic layer deposition of Ir on itself. The slab was cut from the crystal at rev-vdW-DF2's lattice (a = 3.859 Å), and is 11.1 Å thick, with its lowest 67% of atoms held. In rev-vdW-DF2's tests of this slab with Cl, CO and an adatom, a finer k-mesh than the energies' moved an energy of adsorption by up to 0.02 eV (1.0%), a wider cell (where the site was the same) by 0.05 eV (2.3%), and more held layers by 0.06 eV (2.9%), where the percentages are of those energies' mean size.", "method": "Plane-wave PAW DFT in our DFT code. rev-vdW-DF2 made the structures and vibrations, from starts that learned potentials proposed, and r²SCAN+rVV10, optB88-vdW and RPBE are single points on those structures. optB88-vdW is close kin to rev-vdW-DF2, so their agreement shows little, and RPBE has no dispersion, so it binds large fragments too weakly. A star marks what is adsorbed. Each fragment is alone in its cell on a clean face, where a film that grows is crowded and rough. Energies are electronic, with no zero-point energy unless they say so. The slab is Ir150, with its lowest 100 atoms held, in a cell of 1.61 nm² by 32.5 Å, with a dipole correction. Its k-mesh is 2×2 shifted for structures and 3×3 shifted for energies, which are extrapolated from a Gaussian smearing of 0.2 eV. Each energy had a search for lower electronic states. rev-vdW-DF2's also tested for a magnet, and the other methods have spin only where it found one. Wavenumbers are with the slab held still, so by the reduced mass the stretch of a bond to one of its atoms is too low, by up to about half where that atom is much the lighter. Reactants and products are each at their lowest found, and apart, from runs that aren't among those timed here. For a metal complex that any cycle doses, a whole silane, H2, O2, O3 and N2O, that is only among the forms in which it lands from the gas. Free molecules and solids were relaxed in rev-vdW-DF2 too, in cells and meshes of their own, and each method has one cutoff for them and the slab. Atoms count as bonded within 1.22 times the sum of their covalent radii plus 0.1 Å, and hollows of different stacking aren't told apart.", "search": "The learned potential PET-MAD began 32 scans, and refined the lowest, which it also tried at 24 other places. Another learned potential climbed from 32 copies of the lowest tops. DFT tried 3 of the lowest paths, and a lower one may exist. Moves between sites and conformers are taken to be faster than the step. One calculator jumped between all these structures, which is the likely cause of any warning on its trajectory's energy.", "known_errors": ["Against 15 barriers of small molecules on Ru, Rh, Ir and NiAl, derived from measurements (three are those of functionals that match molecular beams, one of them RPBE), the mean absolute error was 0.41 eV (46% of the mean size) in rev-vdW-DF2, 0.50 (55%) in r²SCAN+rVV10, 0.35 (39%) in optB88-vdW and 0.16 (18%) in RPBE. On average rev-vdW-DF2 put the 7 from the gas 0.56 eV (77%) too low, the 5 splittings on the surface 0.29 eV (31%) too low and the 3 recombinations 0.28 eV (22%) too high. In rev-vdW-DF2, 29 differences between them of over 0.2 eV (0.87 on average) were 58% off, and 86% had the right sign. So rev-vdW-DF2 missed our pass mark (0.2 eV and 25%, with differences under 50% off and 85% right in sign). RPBE met it. Trends between faces are barely tested. No measured case had a halogen, a precursor or a large ligand, or was on Mo or a silicide.", "In all 26 whole reactions that were checked against tabulated enthalpies (of metal halides, carbonyls and RuO₄), all four methods put the way from the gaseous precursor to the film too far uphill, by a mean 1.6 to 1.9 eV a molecule (47% to 57% of the mean size). Their spread doesn't show this error, and how it's shared among the steps is unknown.", "A random 162 steps were searched again on PET-MAD alone, about three times as hard and from another seed. In rev-vdW-DF2 its top was over 0.1 eV lower (about 14% of a typical barrier) in 24, and that much higher in 11. Only 10 of the lower ones were converged saddles that lead to the products, and those were at most 0.5 eV lower.", "As a test of the program alone, VASP made r²SCAN+rVV10 single points on the same structures for 1099 steps of smaller fragments without spin. Its barriers differed from our DFT code's by a mean 0.004 eV (0.6% of their mean size), and by at most 0.03."], "outcome": "The top is a saddle that was converged on DFT's forces, with a negative curvature along its mode. DFT relaxations from its two sides gave the structures before and after it. Those could stop at 0.05 eV/Å, so either may be a shelf and no true minimum. The saddle's mode hardly changes the reacting Ir–C distance, so it's mainly another motion, such as a turn, a slide or an approach to the slab.", "top_above_the_reactants_eV": {"r²SCAN+rVV10": 0.89, "optB88-vdW": 0.9, "RPBE": 1.37}, "top_above_the_free_molecule_eV": {"r²SCAN+rVV10": -0.77, "optB88-vdW": -0.56, "RPBE": 1.62, "signs": "differ, but only by RPBE's"}, "reaction_energy_eV": {"rev-vdW-DF2": -2.85, "r²SCAN+rVV10": -3.2, "optB88-vdW": -2.7, "RPBE": -1.72, "range": "1.48 eV, 57% of their mean size (0.50 eV without RPBE)", "signs": "agree"}, "rates": {"about": "By transition-state theory, at kT/h over the highest in free energy of the top and the two sides, with no tunnelling, diffusion or count of equivalent paths. Where two fragments meet, a constant is per site, and is to be multiplied by both coverages. The adsorbate's atoms vibrate harmonically on a rigid slab, with imaginary modes and those under 50 cm⁻¹ raised to that, which understates the entropy of what is loosely bound.", "°C": [200, 300, 400], "forward": {"rev-vdW-DF2_zero_point_change_to_the_top_eV": -0.12, "rev-vdW-DF2_prefactor_over_the_top_at_300_°C_per_s": "1.2e+13", "log10_rate_constant_per_s": {"rev-vdW-DF2": [4.4, 6.0, 7.1], "r²SCAN+rVV10": [4.9, 6.4, 7.4], "optB88-vdW": [4.8, 6.3, 7.3], "RPBE": [-0.3, 2.1, 3.8], "range": [5.2, 4.3, 3.6], "range_without_RPBE": [0.5, 0.4, 0.3]}}, "backward": {"rev-vdW-DF2_zero_point_change_to_the_top_eV": -0.07, "rev-vdW-DF2_prefactor_over_the_top_at_300_°C_per_s": "5.3e+13", "log10_rate_constant_per_s": {"rev-vdW-DF2": [-25.9, -19.0, -14.1], "r²SCAN+rVV10": [-29.1, -21.6, -16.3], "optB88-vdW": [-23.9, -17.3, -12.7], "RPBE": [-18.5, -12.9, -8.9], "range": [10.6, 8.7, 7.4], "range_without_RPBE": [5.2, 4.3, 3.6]}}, "from_the_gas": {"about": "Of an ideal gas that is trapped at every collision, and then either leaves or takes this step, on 15 sites a nm².", "collisions_per_site_and_s_at_10_Pa": [4100.0, 3700.0, 3400.0], "log10_chance_per_collision": {"rev-vdW-DF2": [-0.3, -0.9, -1.4], "r²SCAN+rVV10": [0.0, 0.0, 0.0], "optB88-vdW": [0.0, -0.1, -0.4], "RPBE": [-21.6, -18.6, -16.5], "range": [21.6, 18.6, 16.5], "range_without_RPBE": [0.3, 0.9, 1.4]}}}, "in_rev-vdW-DF2": {"apart": {"Ir(EtCp)(cod)*": "C to 1 Ir", "Ir(cod)*": "Ir to 3 Ir", "(EtCp)*": "C to 1 Ir (×5)"}, "along_the_path": {"before": {"eV_against_the_top_on_the_structures_mesh": -0.9, "parting_Ir1–C10_Å": 2.22, "bonded": "C to 1 Ir"}, "top": {"eV_against_the_top_on_the_structures_mesh": 0.0, "parting_Ir1–C10_Å": 2.2, "bonded": "C to 1 Ir"}, "after": {"eV_against_the_top_on_the_structures_mesh": -3.5, "parting_Ir1–C10_Å": 3.62, "bonded": "Ir to 3 Ir; C to 1 Ir (×5)"}}, "at_the_top": {"bonds_to_the_slab_Å": {"C12–Ir(s)": [2.16]}, "own_bonds_Å": {"C2–C6": 1.52, "C6–C9": 1.48, "Ir1–C10": 2.2, "C9–C10": 1.43, "Ir1–C12": 2.29, "C10–C12": 1.49, "C12–H13": 1.15, "C12–C14": 1.46, "C9–C16": 1.42, "C14–C16": 1.39, "Ir1–C18": 2.13, "Ir1–C20": 2.12, "C18–C20": 1.43, "C20–C22": 1.51, "C22–C25": 1.54, "Ir1–C28": 2.1, "C25–C28": 1.52, "Ir1–C30": 2.1, "C28–C30": 1.44, "C30–C32": 1.51, "C18–C35": 1.52, "C32–C35": 1.54}, "bader_charge_e": 0.39, "bader_charges_e": {"Ir1": 0.46, "C2": 0.03, "C6": 0.04, "C9": -0.01, "C10": -0.23, "C12": -0.19, "C14": -0.04, "C16": -0.03, "C18": -0.07, "C20": -0.08, "C22": 0.06, "C25": 0.05, "C28": -0.09, "C30": -0.05, "C32": 0.04, "C35": 0.04}, "work_function_eV": {"clean": 5.75, "with_it": 4.16}, "d_band_centre_of_the_bonded_atoms_when_clean_eV": -2.13, "largest_move_of_a_slab_atom_Å": 0.07, "wavenumbers_cm-1": "42i 20 30 36 54 56 59 63 81 101 136 140 168 186 219 231 249 249 303 317 367 393 404 430 474 492 521 557 577 597 623 671 686 714 749 772 777 793 803 811 816 823 860 876 881 889 893 934 953 963 966 981 988 991 999 1028 1043 1054 1062 1070 1127 1139 1149 1167 1179 1188 1212 1218 1225 1263 1268 1271 1282 1307 1313 1333 1337 1347 1351 1366 1386 1405 1407 1422 1433 1436 1444 1451 1455 1460 2468 2635 2702 2835 2909 2917 2935 2935 2946 2957 2960 2966 2973 2983 2986 2996 3002 3006 3021 3119 3137", "structure_Å": "Ir1 0.00 0.00 3.84; C2 -2.78 4.35 4.31; H3 -3.77 4.26 3.83; H4 -2.84 3.90 5.31; H5 -2.57 5.42 4.43; C6 -1.70 3.70 3.46; H7 -0.69 3.89 3.86; H8 -1.68 4.19 2.45; C9 -1.87 2.25 3.19; C10 -0.93 1.45 2.47; H11 0.03 1.84 2.03; C12 -1.57 0.13 2.18; H13 -0.93 -0.82 2.26; C14 -2.83 0.17 2.93; H15 -3.49 -0.68 3.04; C16 -3.02 1.45 3.45; H17 -3.90 1.78 3.99; C18 1.00 -1.88 3.97; H19 0.60 -2.53 3.18; C20 0.19 -1.68 5.13; H21 -0.77 -2.22 5.13; C22 0.71 -1.31 6.50; H23 1.18 -2.19 6.99; H24 -0.16 -1.04 7.12; C25 1.68 -0.12 6.43; H26 2.71 -0.47 6.31; H27 1.65 0.44 7.38; C28 1.30 0.81 5.28; H29 0.91 1.79 5.58; C30 1.95 0.75 4.00; H31 2.04 1.68 3.42; C32 2.97 -0.30 3.63; H33 3.16 -0.22 2.54; H34 3.94 -0.07 4.12; C35 2.52 -1.74 3.95; H36 2.92 -2.42 3.18; H37 2.93 -2.08 4.92; Ir(s) -1.86 -0.20 0.07"}}, "notes": ["Ir(EtCp)(cod)* is taken as it lands from the gas, with no full bond from its Ir to the slab. A form with one may be much lower, and may be the one in which it lands on another face.", "Whatever has over nine atoms other than H is in a wider cell than the rest. Each energy is taken against its own cell's clean slab.", "In RPBE the reactant lies above the free molecule at this structure, so that method's rates here mean little."], "run_times": ["a search for a fragment's poses with the learned potential PET-MAD (187 atoms): 888 s on 16 vCPUs (AMD EPYC).", "a search for a step's saddles with the learned potential PET-MAD (187 atoms): 2,941 s on 16 vCPUs (AMD EPYC).", "rev-vdW-DF2 search for a saddle and its ends in our DFT code, with the learned potential PET-MAD choosing the steps (187 atoms): 15,077 s on 16 vCPUs (AMD EPYC).", "rev-vdW-DF2 relaxation of a slab in our DFT code (150 atoms): 177 s on 16 vCPUs (AMD EPYC).", "a run of our DFT code that needed more memory, 2 runs (150 to 187 atoms): 257 to 369 s each on 16 vCPUs (AMD EPYC).", "rev-vdW-DF2 single point on a slab in our DFT code, with a search for lower electronic states, 2 runs (150 to 187 atoms): 979 to 1,122 s each on 32 vCPUs (AMD EPYC).", "r²SCAN+rVV10 single point on a slab in our DFT code, with a search for lower electronic states, 2 runs (150 to 187 atoms): 796 to 1,029 s each on 16 vCPUs (AMD EPYC).", "optB88-vdW single point on a slab in our DFT code, with a search for lower electronic states, 2 runs (150 to 187 atoms): 234 to 384 s each on 16 vCPUs (AMD EPYC).", "RPBE single point on a slab in our DFT code, with a search for lower electronic states, 2 runs (150 to 187 atoms): 158 to 284 s each on 16 vCPUs (AMD EPYC).", "rev-vdW-DF2 single point on a slab in our DFT code, with a search for lower electronic states (150 atoms): 92 s on 16 vCPUs (AMD EPYC).", "searches for saddles and their ends with a learned potential, and not DFT (187 atoms): 41 s on one shared H100.", "rev-vdW-DF2 force constants of an adsorbate by finite differences in our DFT code, 7 runs (187 atoms): 2,339 to 2,995 s each on 16 vCPUs (AMD EPYC)."]}